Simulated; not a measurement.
{"formula": "Cu2HgSnS4", "space_group": "Pmn2_1", "property": "electric field gradients and quadrupole couplings", "method": {"name": "r²SCAN", "program": "dft", "known_error": "These runs use's own PAW data, which differ from the ground state's."}, "notes": ["The gradients are for atoms at rest. Vzz is the tensor's principal value of largest size. A coupling is the size of eQVzz/h, for the isotope's tabulated quadrupole moment Q (Stone, IAEA, INDC(NDS)-0833, 2021). A site's number counts its element's sites in the structure's order.", "Spin–orbit coupling is left out, which can move the gradients at and beside Hg and Sn. In our tests it moved some heavy elements' by next to nothing, and Bi's in Bi₂Se₃ by over half.", "We haven't compared a gradient at Hg with measurement, so the known error doesn't cover it.", "The remaining notes are on the crystal's structure and ground state.", "r²SCAN puts Cu's and Ag's filled d levels too high, so such a compound's gap is typically 0.6 to 1.1 eV too narrow, and can close."], "caution": "Some of these results are doubtful; see the notes after them.", "values": {"sites": {"Cu": {"Vzz_1e21_V_per_m2": -0.92, "asymmetry": 0.95, "isotope": "63Cu", "quadrupole_coupling_size_MHz": 4.9, "highest_NQR_line_MHz": 2.8}, "Hg": {"Vzz_1e21_V_per_m2": -2.53, "asymmetry": 0.62, "Vzz_axis": "towards a neighbouring S", "isotope": "201Hg", "quadrupole_coupling_size_MHz": 23.7, "highest_NQR_line_MHz": 12.6}, "Sn": {"Vzz_1e21_V_per_m2": 1.17, "asymmetry": 0.99}, "S1": {"Vzz_1e21_V_per_m2": 9.52, "asymmetry": 0.81, "isotope": "33S", "quadrupole_coupling_size_MHz": 16.0, "highest_NQR_line_MHz": 8.81}, "S2": {"Vzz_1e21_V_per_m2": 10.4, "asymmetry": 0.53, "isotope": "33S", "quadrupole_coupling_size_MHz": 17.4, "highest_NQR_line_MHz": 9.09}, "S3": {"Vzz_1e21_V_per_m2": 9.13, "asymmetry": 0.7, "isotope": "33S", "quadrupole_coupling_size_MHz": 15.3, "highest_NQR_line_MHz": 8.26}}}, "structure": {"cell": {"a": 7.854, "b": 6.737, "c": 6.45}, "sites": [["Cu", "4b", 0.2501, 0.1647, 0], ["Hg", "2a", 0, 0.3379, 0.5069], ["Sn", "2a", 0, 0.6733, 1.0004], ["S", "2a", 0, 0.3216, 0.904], ["S", "2a", 0, 0.701, 0.3787], ["S", "4b", 0.2576, 0.1479, 0.3563]], "relaxed_in": "r²SCAN", "starting_structure": "a guess, made by putting other elements into a known structure and scaling its cell"}, "ground_state": {"method": "r²SCAN", "program": "dft", "energy_above_hull_meV_per_atom": 10, "magnetic_order": "none"}, "notes_on_the_results": {"notes": ["At Cu, Sn, S1, S2 and S3, a coarser mesh of k-points may change the gradient by up to a quarter, or by 0.04 × 10²¹ V/m² where it is small.", "Where the asymmetry is near 1, Vzz's sign and axis say little."]}, "run_times": {"this_property": ["r²SCAN single point with electric field gradients (16 atoms, 560 k-points): 3.5 min on 4 vCPUs (Intel Xeon).", "r²SCAN single point with electric field gradients on a coarser k-mesh as a check (16 atoms, 256 k-points): 1.8 min on 4 vCPUs (Intel Xeon).", "Together these used 21 vCPU-minutes."]}}